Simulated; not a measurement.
{"formula": "VMoO5", "space_group": "P4/n", "property": "surface energy and band edges", "of": {"face": "(0 0 1)", "termination": "O, with V at 1.60 Å and 4 O at 2.02 Å beneath it as cut"}, "method": {"name": "r²SCAN+rVV10 on a slab, with HSE06 for the band edges that are marked so", "program": "dft", "known_error": "Magnets with a gap are untested, and on ten faces of other crystals ionisation energies were on average 0.8 eV too low in r²SCAN and 0.4 eV off in HSE06, and up to 1.7 and 1.1 too low."}, "notes": ["The slab was started in the crystal's magnetic order, and no other was tried at the face.", "The band edges are the crystal's own, and leave out the face's states in the gap.", "The moments are sizes, for each element's outermost atoms, however deep those lie. Each is within a sphere whose radius is about 0.4 of its atom's shortest bond, so a change in that bond at the face changes the value by that alone.", "The cut isn't flat, but goes round some atoms.", "The cut breaks no bond between nearest neighbours.", "The slab's atoms weren't shaken in DFT, so any distortion that orders the orbitals at the face may have been missed. In our tests with a U on six faces whose ions have a choice of orbitals, shaking lowered two surface energies, by 12 and 23%.", "The slab is bare and stoichiometric. A learned potential (PET-OMat) chose its cut and starting positions, from which r²SCAN+rVV10 relaxed it, with its middle held. A reconstruction may have been missed.", "The remaining notes are on the crystal's structure and ground state.", "Without a U, the gap in r²SCAN+rVV10 of a compound with moments on an open d shell can be several times too narrow.", "r²SCAN+rVV10 can choose the wrong magnetic order, or give one to a crystal that really has none."], "caution": "The crystal's structure or ground state is in some doubt; see the notes after the results.", "values": {"surface_energy_J_per_m2": 0.36, "ionisation_energy_eV": 6.92, "electron_affinity_eV": 5.69, "ionisation_energy_hse06_eV": 8.5, "electron_affinity_hse06_eV": 5.45, "gap_at_face_eV": 0.86, "filled_surface_states_above_valence_top_eV": 0.36, "tensile_surface_stress_averaged_over_directions_N_per_m": 0.3, "outer_atoms_move_out_from_slab_middle_A": {"O": 0.07}, "moment_within_spheres_of_topmost_atoms_μB": {"V": 0.59}, "their_moment_within_spheres_in_the_crystal_μB": {"V": 0.62}}, "structure": {"origin_choice": 2, "cell": {"a": 6.546, "c": 4.161}, "sites": [["V", "2c", 0.25, 0.25, 0.3438], ["Mo", "2a", 0.25, 0.75, 0], ["O", "2c", 0.25, 0.25, 0.7289], ["O", "8g", 0.0355, 0.6964, 0.7569]], "relaxed_in": "r²SCAN+rVV10", "starting_structure": "a measured one from the Crystallography Open Database", "slab": {"atoms": 70, "thickness_A": 20.8, "surface_cell": {"a": 6.55, "b": 6.55, "gamma": 90.0}}}, "ground_state": {"method": "r²SCAN+rVV10", "program": "dft", "energy_above_hull_meV_per_atom": 4, "magnetic_order": "antiferromagnetic"}, "notes_on_the_results": {"notes": ["In r²SCAN+U+rVV10 (U = 1 eV on V and 2.7 eV on Mo) the crystal has a gap of 1.81 eV. Here it's relaxed and cut without the U, since our slabs can't be started from the orbitals that it fills with one. The slab's d or f electrons may still have settled in other orbitals than the crystal's, which isn't checked directly.", "The remaining notes are on the crystal's structure and ground state.", "Learned potentials relaxed some other structures of this formula and put them higher, and DFT didn't calculate them, so one may still be lower."]}, "run_times": {"this_property": ["The learned potential PET-OMat, first guess at the structure, which DFT may not use (14 atoms): 12 s on 4 vCPUs (AMD EPYC).", "The learned potential PET-OMat, screening and relaxations of candidate slabs, 4 runs: from 2.5 min (at most 96 atoms, 1 face) to 7.8 min (at most 96 atoms, 12 faces) on 16 vCPUs (AMD EPYC), summing to 17 min.", "r²SCAN+rVV10 relaxation in a fixed cell, 7 runs (spin-polarised, cell with vacuum): from 2.1 min (42 atoms, 9 k-points, 6 steps) to 18 min (70 atoms, 6 k-points, 10 steps) on 16 vCPUs, summing to 82 min.", "r²SCAN+rVV10 single point, 10 runs (spin-polarised, cell with vacuum): from 29 s (42 atoms, 4 k-points) to 9.2 min (70 atoms, 8 k-points) on 16 vCPUs, summing to 36 min.", "r²SCAN+rVV10 single point, 3 runs (14 atoms, spin-polarised): from 48 s (96 k-points) to 58 s (84 k-points) on 4 vCPUs (AMD EPYC), summing to 2.7 min.", "r²SCAN+rVV10 single point with band energies, 3 runs (spin-polarised, cell with vacuum): from 5.0 min (70 atoms, 16 k-points, bands at 11 k-points) to 17 min (98 atoms, 8 k-points, bands at 17 k-points) on 16 vCPUs (AMD EPYC), summing to 29 min.", "r²SCAN+rVV10 single point with band energies (14 atoms, 54 k-points, bands at 1 k-point, spin-polarised): 18 s on 4 vCPUs (AMD EPYC).", "HSE06 single point with band energies (14 atoms, 54 k-points, bands at 2 k-points, spin-polarised): 57 s on 16 vCPUs (AMD EPYC).", "HSE06 single point, 2 runs (42 atoms, 4 k-points, spin-polarised, cell with vacuum): 17 to 20 min each on 16 vCPUs.", "HSE06 single point (70 atoms, 4 k-points, spin-polarised, cell with vacuum): 77 min on 32 vCPUs (Intel Xeon).", "Together these used 95 vCPU-hours.", "These runs were for 4 cuts of its faces together."]}}